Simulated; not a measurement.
{"formula": "Ba2AuGa4Al3", "space_group": "P-4m2", "property": "Mössbauer parameters", "of": {"nucleus": "197Au"}, "method": {"name": "r²SCAN", "program": "dft", "known_error": "Those of linear gold(I) were 11 to 38% too small, and those of square-planar gold(III) up to 1.9 mm/s off, most of all where the measured one is near zero."}, "notes": ["Spin–orbit coupling is left out, which can move the gradients at and beside Au. In our tests it moved some heavy elements' by next to nothing, and Bi's in Bi₂Se₃ by over half.", "The line was fitted to shifts from −1.47 to +2.45 mm/s, so one outside that range may be further off."], "structure": {"cell": {"a": 4.533, "c": 11.038}, "sites": [["Ba", "2g", 0, 0.5, 0.2515], ["Au", "1a", 0, 0, 0], ["Ga", "1c", 0.5, 0.5, 0.5], ["Ga", "1d", 0, 0, 0.5], ["Ga", "2g", 0, 0.5, 0.8714], ["Al", "1b", 0.5, 0.5, 0], ["Al", "2g", 0, 0.5, 0.6279]], "relaxed_in": "r²SCAN", "starting_structure": "a calculated one from the Alexandria database"}, "values": {"sites": {"Au": {"isomer_shift_mm_per_s": null, "quadrupole_splitting_mm_per_s": -0.59, "Vzz_1e21_V_per_m2": -5.52, "asymmetry": 0, "Vzz_axis": "along c"}}}, "ground_state": {"method": "r²SCAN", "program": "dft", "energy_above_hull_meV_per_atom": 62, "magnetic_order": "none"}, "notes_on_the_results": {"notes": ["The parameters are for atoms at rest. Velocities are for the γ ray of 77.3 keV. The splitting has the sign of eQVzz, for the ground level's tabulated quadrupole moment Q of +547 mb (Stone, IAEA, INDC(NDS)-0833, 2021).", "At Au the isomer shift comes out as +2.96 mm/s.", "At Au, a coarser mesh of k-points changes the quadrupole splitting by 0.06 mm/s.", "By Löwdin's projections in the DFT code, Au's d orbitals hold 9.59 electrons, and dxy + dx²−y² − (dxz + dyz)/2 − dz² is +0.01, with z along the axis of Vzz. These counts move charge from anions to cations, so they compare only between sites with like neighbours, and to about 0.03 electron. A positive imbalance makes Vzz more positive, but uneven p orbitals, which aren't counted, often outweigh it.", "The isomer shift is against a source in Pt, from the density at the nucleus by a straight line that is fitted to the measured shifts of 12 sites. It misses those by nearly a fifth of their range, so the shift isn't given as a value."]}, "run_times": {"this_property": ["r²SCAN single point with electric field gradients (10 atoms, 1,690 k-points): 97 s on 4 vCPUs (Intel Xeon).", "r²SCAN single point with electric field gradients on a coarser k-mesh as a check (10 atoms, 784 k-points): 34 s on 4 vCPUs (Intel Xeon).", "r²SCAN single point (10 atoms, 384 k-points): 27 s on 4 vCPUs (AMD EPYC).", "Together these used 11 vCPU-minutes."]}}